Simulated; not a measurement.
{"formula": "CdV2O4", "space_group": "I4_1/a", "property": "refractive index and optical absorption", "method": {"name": "r²SCAN+U by independent particles, moved to HSE06's gap, without excitons, local fields, phonons or spin–orbit coupling", "program": "dft", "known_error": "We have no test on magnets, and in our tests on 54 other crystals with direct gaps over 1.2 eV, it missed the refractive index measured below the gap by 3% on average."}, "notes": ["The onsets share the error of HSE06's gap. In our tests on seven magnetic oxides of Ti or V, HSE06's gap was 0.9 to 2.2 eV wider than the measured one.", "The remaining notes are on the crystal's structure and ground state.", "In our tests on oxides, the gap in r²SCAN with a U missed measured ones by 0.5 eV on average, and was about as often too wide as too narrow.", "r²SCAN+U can choose the wrong magnetic order, or give one to a crystal that really has none.", "With a U, an order of the d orbitals can distort a crystal far more than it really does."], "caution": "Some of these results are doubtful; see the notes after them.", "values": {"refractive_index_at_long_wavelengths": 2.12, "electronic_permittivity": 4.48, "refractive_index_at_589_nm": 2.2, "refractive_index_at_589_nm_by_polarisation": {"across c": 2.17, "along c": 2.27}, "birefringence_at_long_wavelengths": 0.076, "birefringence_at_589_nm": 0.11, "abbe_number": 13, "onset_of_direct_absorption_at_1_per_μm_eV": 2.98, "onset_above_band_gap_eV": 0.2, "onset_of_direct_absorption_at_10_per_μm_eV": 3.15, "direct_absorption_at_589_nm_per_μm": 0, "efficiency_of_an_ideal_solar_cell_0.5_μm_thick_by_direct_absorption_percent": 4.5}, "structure": {"origin_choice": 2, "cell": {"a": 6.232, "c": 8.508}, "sites": [["Cd", "4a", 0, 0.25, 0.125], ["V", "8d", 0, 0, 0.5], ["O", "16f", 0.0096, 0.0369, 0.735]], "relaxed_in": "r²SCAN+U (U = 1 eV on V)", "starting_structure": "a measured one from the Crystallography Open Database"}, "ground_state": {"method": "r²SCAN+U", "program": "dft", "energy_above_hull_meV_per_atom": 0, "magnetic_order": "antiferromagnetic", "kind_of_order_is_decided_in_this_method": false}, "notes_on_the_results": {"notes": ["Every transition is moved up by 1.51 eV, which makes the least direct gap 2.94 eV, as in HSE06. The band gap in HSE06 is 2.79 eV, and without phonons nothing is absorbed between the two.", "The transition across r²SCAN+U's least direct gap is forbidden or nearly so: its Kane energy 2|p|²/m is under 0.01 eV. No transition at that point up to 3.0 eV higher has a mean Kane energy of 1 eV.", "Some polarisation reaches 1 per μm at 2.94 eV, and at 3.03 eV all of them do, a spread of 0.09 eV. By axis, it is first reached at 3.00 eV across c and 2.94 eV along c.", "Up to 10 eV, the mean ε₂, smoothed, has peaks of 2.2 at 3.3 eV, 1.5 at 4.6 eV and 6.1 at 8.4 eV.", "Sunlight (AM1.5G) offers 3.2 mA/cm² above the band gap of 2.79 eV, of which a film 500 nm thick on a mirror, with no reflection at its front, absorbs 2.0 by direct transitions. With only the radiative loss of a perfect absorber with that gap, a film's efficiency would be 4.5%. That is as uncertain as the absorption near the edge.", "The shift exceeds the gap that it corrects, so the strength of the absorption near the edge is uncertain. Where that absorption is strong, the index is uncertain too, even at long wavelengths. In a magnet one shift for all transitions is crude, and those within an ion's own shell, which colour many such crystals, are missing.", "The order of its spins splits polarisations that the given structure makes alike, so the spread of the onsets is unsure, and the birefringence may owe something to that order.", "The remaining notes are on the crystal's structure and ground state.", "The crystal's relaxation began in space group Fd-3m with 14 atoms in the primitive cell, and didn't keep that symmetry."]}, "run_times": {"this_property": ["HSE06 single point with band energies (28 atoms, 30 k-points, bands at 6 k-points, spin-polarised): 2.9 min on 16 vCPUs (AMD EPYC).", "r²SCAN+U single point with independent-particle optics, 2 runs (28 atoms, 108 k-points, spin-polarised): 2.7 min (1 k-point for the optics, 75 empty bands) and 53 min (116 empty bands) on 16 vCPUs (AMD EPYC).", "Together these used 16 vCPU-hours."]}}